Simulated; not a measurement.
{"formula": "Ni6Si2B", "space_group": "P-62m", "property": "surface energy and work function", "of": {"face": "(1 1 -2 1)", "terminations": ["2 Si, with 2 Ni at 0.23 Å beneath it as cut", "NiB, with 3 Ni at 0.51 Å beneath it as cut"]}, "method": {"name": "r²SCAN on a slab", "program": "dft", "known_error": "In our r²SCAN tests, work functions were 0.2 eV too low on average and up to 0.7 (37 faces of 16 crystals), and five elements' mean surface energies within 21% of measurement; compounds' are untested."}, "notes": ["The slab has no spin, so any moment that Ni would take up at the face is left out.", "The surface stress is rough: in our test on one face of a metal, it went from 0.8 to 1.9 N/m with the mesh and the thickness.", "The slab's two sides differ, so its energy and stress are their means, and any pair of numbers is in the order of the terminations.", "The slab is bare and stoichiometric. A learned potential (PET-OMat) chose its cut and starting positions, from which r²SCAN relaxed it, with its middle held. A reconstruction may have been missed, and no other thickness was tried."], "values": {"mean_surface_energy_J_per_m2": 2.09, "work_function_eV": [5.06, 5.09], "mean_tensile_surface_stress_averaged_over_directions_N_per_m": 2.8, "outer_atoms_move_out_from_slab_middle_A": [{"Si": -0.06}, {"B": -0.18, "Ni": -0.18}]}, "structure": {"cell": {"a": 6.071, "c": 2.819}, "sites": [["Ni", "3f", 0.245, 0, 0], ["Ni", "3g", 0.6106, 0, 0.5], ["Si", "2c", "1/3", "2/3", 0], ["B", "1b", 0, 0, 0.5]], "relaxed_in": "r²SCAN", "starting_structure": "a measured one from the Crystallography Open Database", "slab": {"atoms": 45, "thickness_A": 10.3, "surface_cell": {"a": 6.69, "b": 6.69, "gamma": 103.5}}}, "ground_state": {"method": "r²SCAN", "program": "dft", "energy_above_hull_meV_per_atom": 0, "magnetic_order": "none"}, "notes_on_the_results": {"notes": ["The cut breaks 32.1 Ni–Ni (2.50 to 2.82 Å), 18.4 Ni–Si (2.34 to 2.35 Å) and 9.2 Ni–B (2.05 to 2.36 Å) bonds per nm², for the two new faces together."]}, "run_times": {"this_property": ["The learned potential PET-OMat, first guess at the structure, which DFT may not use (9 atoms): 16 s on 4 vCPUs (AMD EPYC).", "The learned potential PET-OMat, screening and relaxations of candidate slabs, 3 runs (at most 112 atoms): from 53 s (1 face) to 3.8 min (9 faces) on 16 vCPUs (AMD EPYC), summing to 6.2 min.", "r²SCAN relaxation in a fixed cell, 3 runs (cell with vacuum): from 53 s (27 atoms, 78 k-points, 5 steps) to 77 s (45 atoms, 36 k-points, 5 steps) on 16 vCPUs (AMD EPYC), summing to 3.2 min.", "r²SCAN single point, 3 runs (cell with vacuum): from 54 s (27 atoms, 180 k-points) to 89 s (45 atoms, 81 k-points) on 16 vCPUs (AMD EPYC), summing to 3.3 min.", "r²SCAN single point, 3 runs (9 atoms): from 95 s (2,340 k-points) to 1.9 min (2,592 k-points) on 4 vCPUs (AMD EPYC), summing to 5.2 min.", "Together these used 3.8 vCPU-hours.", "These runs were for 3 cuts of its faces together."]}}